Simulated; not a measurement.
{"formula": "CuAg3Au4", "space_group": "I4/mmm", "property": "optical response and colour of a metal", "method": {"name": "r²SCAN", "program": "dft", "known_error": "In our tests on 21 metals, its reflectance near 633 nm missed the measured one by 4 percentage points in the median, but by 19 to 28 in copper, TiN and AuAl₂, and in an earlier test by 38 in VN."}, "notes": ["The spectrum is that of independent particles, without local fields or spin–orbit coupling. The free electrons' damping isn't calculated, but taken as 0.1 eV. The transitions between bands are smeared by 0.1 eV, and their lifetimes, which would smooth peaks and dips, are left out.", "A reflectance is a flat surface's at normal incidence, and the colour is that of its mirror reflection in daylight. They and ε are means over polarisations. The film is free-standing and has that mean ε, and the sunlight is AM1.5G. The sphere is far smaller than the wavelength, and a value for a range is a mean over photon energy. The dip is the lowest clear local minimum from 390 to 750 nm, and its place is only rough.", "r²SCAN puts the filled d bands of Ag and Au too high, so any transitions from them begin too low, in a true metal by some tenths of an eV.", "The lowest plasmon is taken as the first energy at which ε₁ rises through zero with an ε₂ under 2, or under 5 if that zero is sharp."], "values": {"unscreened_plasma_energy_of_free_electrons_eV": 8.47, "least_unscreened_plasma_energy_over_polarisations_eV": 8.09, "polarisation_of_plasmon_and_onset": "none, as they are those of the mean ε", "lowest_plasmon_eV": null, "interband_onset_eV": null, "reflectance_percent": {"450 nm": 44, "550 nm": 72, "633 nm": 89, "650 nm": 91}, "permittivity_at_633_nm": {"ε1": -13, "ε2": 2.9}, "dip_in_reflectance": {"wavelength_nm": 440, "reflectance_percent": 43}, "interband_ε2": {"0.5 eV": 23, "0.75 eV": 11, "1 eV": 10, "1.25 eV": 6.6, "1.5 eV": 2.9, "2 eV": 2.2, "3 eV": 7.7, "5 eV": 4.7}, "plasmonic_quality_−ε1/ε2_at_633_nm": 4.4, "colour_CIELAB": {"L*": 88, "a*": 4, "b*": 25, "C*": 26}, "sunlight_absorbed_by_an_opaque_piece_percent": 18, "daylight_through_a_10_nm_film_percent": 56, "width_of_hyperbolic_range_eV": 0.0, "absorption_of_a_small_sphere_in_water_um2_per_um3": {"400 to 700 nm": 33, "700 to 1350 nm": 0.92}, "mean_interband_ε2_from_800_to_2500_nm": 9.2}, "structure": {"cell": {"a": 4.06, "c": 16.197}, "sites": [["Cu", "2a", 0, 0, 0], ["Ag", "2b", 0, 0, 0.5], ["Ag", "4e", 0, 0, 0.2502], ["Au", "8g", 0, 0.5, 0.1202]], "relaxed_in": "r²SCAN", "starting_structure": "a calculated one from the Alexandria database"}, "ground_state": {"method": "r²SCAN", "program": "dft", "energy_above_hull_meV_per_atom": 23, "magnetic_order": "none"}, "notes_on_the_results": {"notes": ["The free electrons' plasma energy is 8.47 eV (8.7 across c and 8.1 along c). The mean ε₁ first rises through zero at 6.25 eV, but with an ε₂ of 3.3 that is too damped to count as a plasmon. With such a loss a zero counts only if its width is under a fifth of its energy, and this one's width is more than that energy. The mean ε has no plasmon up to 24 eV.", "Up to 8 eV, the mean ε₂ of the transitions between bands has a local peak of 7.6 at 3.0 eV. It is already over 1 at 0.3 eV, the lowest energy that is looked at, so no onset is given.", "At 633 nm, depending on the polarisation, it reflects 91% across c and 86% along c, a contrast of 4 points by the unrounded values.", "Between 0.5 and 5 eV, a small sphere of it in water absorbs with its most prominent peak at 2.49 eV, where its cross-section for each volume is 53 μm² per μm³ and ε is −4.0 + 4.8i for the polarisation that absorbs most. By 5 eV that cross-section has risen further, to 84. The sphere's plasmon needs ε₁ near −3.5 and a small ε₂.", "From 6.02 eV to 6.33 eV, ε₁ is negative for one polarisation and positive for another. But to count as hyperbolic it has to be larger in size than ε₂ in both, and no such range is 0.05 eV wide. Within that stretch it comes nearest at 6.21 eV, where ε is −0.11 + 3.2i across c and 0.11 + 3.4i along c."]}, "run_times": {"this_property": ["r²SCAN single point with independent-particle optics (8 atoms, 512 k-points, 121 bands, k·p interpolation between the k-points): 1.7 min on 4 vCPUs (AMD EPYC)."]}}